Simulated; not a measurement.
{"formula": "TiW7", "space_group": "P4/mmm", "property": "dilute substitutional solute", "of": {"solute": "Ga"}, "method": {"name": "r²SCAN supercell, relaxed in a fixed cell and corrected for its strain", "program": "dft", "known_error": "In pure non-magnetic metals, plain r²SCAN missed 22 measured heats of solution by 0.13 eV on average and up to 0.5, 32 changes of volume by 0.6 Å³ and up to 3.8, with transition metals' the worst, and 18 bindings with a vacancy by 0.07 eV and up to 0.2, and all three heats at saturation were 0.3 to 0.7 eV too high; no compound was checked."}, "notes": ["One atom of Ga took the place of one of W or Ti in a supercell of 64 atoms that repeats every 11.0 Å, and the atoms were relaxed in the fixed cell. Each of five unlike sites was calculated.", "An element's sites are numbered in the order in which the structure lists them.", "The values leave out spin–orbit coupling."], "values": {"replaces": "W", "site": ["W", "4i", 0, 0.5, 0.2507], "heat_of_solution_from_its_element_eV": 0.76, "chemical_potential_of_the_replaced_atom_for_that_heat_from_its_element_eV": -0.03, "heat_of_solution_at_saturation_eV": 1.51, "change_of_volume_Å3_per_solute_atom": -0.3}, "structure": {"cell": {"a": 4.474, "c": 6.326}, "sites": [["Ti", "1a", 0, 0, 0], ["W", "1b", 0, 0, 0.5], ["W", "1c", 0.5, 0.5, 0], ["W", "1d", 0.5, 0.5, 0.5], ["W", "4i", 0, 0.5, 0.2507]], "relaxed_in": "r²SCAN", "starting_structure": "a calculated one from the Open Quantum Materials Database"}, "ground_state": {"method": "r²SCAN", "program": "dft", "energy_above_hull_meV_per_atom": 0, "magnetic_order": "none"}, "notes_on_the_results": {"notes": ["Its heat of solution on W4 is 0.76 eV, counted from α-Ga (space group Cmce). That is for the growth of the host that favours the solute most, with a chemical potential, counted from the element at 0 K, of −0.03 eV for W, in equilibrium with solid TiW₅ (structure by analogy). The heat would be 1.21 eV on Ti, 1.33 eV on W3, 1.34 eV on W2 and 1.70 eV on W1, in the growth that favours each. At saturation the heat on W4 is 1.51 eV, with chemical potentials, counted from the elements at 0 K, of −0.75 eV for Ga and −0.02 eV for W, in equilibrium with solid TiW₈ from OQMD and solid Ti₅Ga₃ from the Materials Project. That heat depends on how stable solid TiW₈ really is, for which only a predicted structure was used. The higher the heat at saturation, the less dissolves.", "With the Ga on W4, relaxing moves the nearest atoms: 12 W by under 0.01 Å on average; 2 Ti by under 0.01 Å. The Ga stays on the site, and as nearest neighbours has 2 Ti at 2.74 Å and 12 W at 2.75 to 3.14 Å. By the cell's stress and the host's bulk modulus, each atom of Ga would shrink the crystal by 0.3 Å³, or 2% of a mean atom's volume. This state has no moments, and no run started with one on the solute.", "On Ti the Ga would change the volume by −0.5 Å³, and has 14 W at 2.75 to 3.14 Å. On W3 it would change the volume by −0.5 Å³, and has 14 W at 2.76 to 3.14 Å. On W2 it would change the volume by −0.9 Å³, and has 10 W at 2.76 to 3.14 Å and 4 Ti at 3.13 Å. On W1 it would change the volume by −0.6 Å³, and has 12 W at 2.75 to 3.14 Å and 2 Ti at 3.12 Å.", "No site between the atoms was calculated. Each cell was relaxed again after the Ga had been pushed 0.3 Å off its place, so that no symmetry could hold it. That gained no more than 0.02 eV. A lower form may still have been missed. Zero-point motion and the entropy of vibrations are left out."]}, "run_times": {"this_property": ["Choice of a supercell: 4 s on 16 vCPUs (AMD EPYC).", "r²SCAN single point (8 atoms, 1,536 k-points): 12 s on 4 vCPUs (Intel Xeon 6975P-C).", "r²SCAN single point, 2 runs (8 atoms, 1,536 k-points): 26 to 27 s each on 4 vCPUs (AMD EPYC).", "r²SCAN single point, 10 runs (64 atoms): from 35 s (3×3×3 k-mesh, spin-polarised) to 2.8 min (192 k-points) on 16 vCPUs (AMD EPYC), summing to 12 min.", "r²SCAN relaxation in a fixed cell, 15 runs (64 atoms, 3×3×3 k-mesh): from 25 s (4 steps) to 2.2 min (5 steps) on 16 vCPUs, summing to 17 min.", "Together these used 7.6 vCPU-hours.", "Its runs, timed or not, include those on the perfect crystal, but not any shared ones behind its elements' energies and its competing phases."]}}